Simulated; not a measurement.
{"formula": "BaPt2P3", "space_group": "P2_1/c", "property": "point defect", "of": {"defect": "O on P's site", "site": ["P", "4e", 0.0693, 0.1207, 0.5699]}, "method": {"name": "r²SCAN supercell at one k-point, searched from several starting structures in PBEsol, corrected for its size, and set against HSE06's band edges", "program": "VASP 6.6.1, with our DFT code for the band edges and the permittivity, and pydefect 0.10.1 for the correction", "known_error": "Twenty donors' levels were 0.15 eV from measured ones on average, but the seven deeper than 0.1 eV were 0.4 off and the worst 1.4; formation energies were 0.5 eV off for Schottky and Frenkel pairs, nearly all in halides, and a like calculation of neutral oxygen vacancies was 0.8 eV off."}, "notes": ["Charges from +1 to −1 were calculated, in a supercell of 48 atoms whose images lie 10.2 Å apart. There, at one mean-value k-point, away from Γ, VASP relaxed twelve defect structures with PBEsol, and then, with r²SCAN, the best at each charge that the defect held. A relaxation stops, often at its first step in the second functional, once it is predicted to gain under 4 meV more in the first or 8 meV in the second, and that gain is counted. One that runs out of steps may have up to 50 meV left. The size correction (after Kumagai and Oba) uses a static permittivity of 20 to 36 by axis. Of three sites it is on the one that is lowest at a charge of +1, by 0.31 and 0.84 eV in PBEsol. Its other charges were started only there, and on another site its levels may differ.", "O₂ is taken as no richer than at 1000 K and 1 bar, and all else is at 0 K.", "Only the nearest neighbours are listed, so longer bonds may be left out."], "caution": "Some of these results are doubtful; see the notes after them.", "values": {"host_band_gap_eV": 0.47, "stable_charges": [1, 0], "further_charges_may_be_stable": true, "transition_levels": [{"charges": "+1/0", "above_valence_band_eV": null, "below_conduction_band_eV": null}], "formation_energy_with_fermi_level_at_valence_band_top_eV": {"+1": 2.13, "0": null}, "formation_energy_with_fermi_level_in_mid_gap_eV": 2.37, "growth_for_these_energies": {"favours_the_defect": "most", "chemical_potentials_from_elements_at_0_K_eV": {"O": -3.94, "P": -0.99}, "in_equilibrium_with": ["solid PtP₂ from the Materials Project", "solid Ba₃(PO₄)₂ from the Materials Project", "solid BaPt₃P₂ from Alexandria"]}}, "structure": {"cell": {"a": 8.365, "b": 5.802, "c": 11.7, "beta": 106.78}, "sites": [["Ba", "4e", 0.2403, 0.0861, 0.3521], ["Pt", "2a", 0, 0, 0], ["Pt", "2b", 0.5, 0, 0], ["Pt", "4e", 0.3384, 0.5161, 0.1613], ["P", "4e", 0.0693, 0.1207, 0.5699], ["P", "4e", 0.2757, 0.6158, 0.5829], ["P", "4e", 0.4551, 0.1522, 0.1746]], "relaxed_in": "r²SCAN", "starting_structure": "a calculated one from the Materials Project"}, "ground_state": {"method": "r²SCAN", "program": "our DFT code", "energy_above_hull_meV_per_atom": 0, "magnetic_order": "none"}, "notes_on_the_results": {"notes": ["Aligned by the mean electrostatic potential, HSE06's valence-band top lies 0.26 eV below r²SCAN's, and its conduction-band bottom 0.04 eV above r²SCAN's, whose gap is 0.17 eV with the supercell's settings. These values leave out spin–orbit coupling, which hardly changes the ground state's gap. Unless it is said below, a deep level stays put while those edges move, so its depth changes by that edge's shift.", "The level (+1/0) isn't settled: at a charge of 0, not every starting structure settled in the search for a distortion that traps its electron. It isn't known whether the defect can turn negative.", "At a charge of +1, it has 1 P at 1.75 Å and 2 Pt at 2.40 to 2.50 Å, where P had 1 P at 2.21 Å and 2 Pt at 2.34 to 2.36 Å, and lies 0.5 Å off the site.", "At a charge of −1 the extra electrons spread widely from each of the search's usual starting structures that settled in PBEsol, whose conduction band lies too low. So four distorted starting structures were relaxed again at a k-point where that band lies 0.32 eV higher. None gave a settled structure with those electrons localised in the gap. A DX centre isn't ruled out.", "These further numbers aren't settled. A state at a charge of 0 isn't counted, since a carrier might trap itself more deeply. If it is counted, then by r²SCAN's own states, at +1, 0 and −1, (+1/0) lies 0.02 eV inside the conduction band. A carrier in a wide orbital is counted from its band edge there, and moves with it from r²SCAN to HSE06. The energy of so spread an electron depends on the cell. At its one k-point, the perfect crystal's lowest empty level lies 0.27 eV above the conduction-band bottom.", "These numbers aren't settled, and are only for information. With the Fermi level at the valence-band top, the formation energy came out at 2.60 eV or less at a charge of 0. A bound isn't a run's energy, but that of the next charge with a weakly bound carrier added.", "With the Fermi level at the valence-band top, the formation energy is 3.23 eV at a charge of −1. By these runs that charge is never stable, and in a larger cell the defect may not keep it.", "The remaining notes are on the crystal's structure and ground state.", "In r²SCAN, a gap as narrow as this crystal's is often half the real one, or less."]}, "run_times": {"this_property": ["Our DFT code, r²SCAN single point (24 atoms, 18 k-points): 16 s on 4 vCPUs (AMD EPYC).", "Our DFT code, HSE06 single point with band energies, 3 runs (24 atoms, 36 k-points): from 7.2 min (bands at 6 k-points) to 9.8 min (bands at 14 k-points) on 32 vCPUs (AMD EPYC), summing to 27 min.", "Our DFT code, r²SCAN single point with band energies (24 atoms, 36 k-points, bands at 4 k-points): 9 s on 16 vCPUs (AMD EPYC).", "Our DFT code, r²SCAN DFPT Γ-point phonons, permittivity and Born charges with their ground state (24 atoms, 80 k-points, further k-points of its own for the field's response): 12 min on 16 vCPUs (AMD EPYC).", "pydefect, finite-size charge corrections, 12 runs: 2 to 3 s each on 4 vCPUs, summing to 32 s.", "Its runs, timed or not, include those on the perfect crystal, and any on an element, but not those behind its hull of competing phases."]}}